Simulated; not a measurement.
{"material": "amorphous SiO₂/largely crystalline HfO₂ with an oxide layer of Ac, at 10.9×10¹⁴ cations/cm²", "family": "thinner and thicker dipole layers between amorphous silica and largely crystalline hafnia", "design": {"dopant": "Ac", "codopant": null, "share": 50, "cations": 12}, "added_cations_1e14_per_cm2": {"Ac": 10.88}, "method": "Learned potentials made this structure. NEP89 quenched the two films, and PET-MAD relaxed them, and then, with every mass set to 25 u, melted the middle of the stack at 5000 K, held it at 3200 K for 4.5 ps, cooled it to 1400 K in 9 ps and then to 100 K, and relaxed it. r²SCAN at 500 eV (PAW, Γ point, dipole correction) then relaxed it for up to 12 steps, towards 0.12 eV/Å. Atoms tagged 0 stayed where the potentials put them, and those tagged 2 moved as one body. The undoped stacks' and crystalline oxides' values were calculated beforehand in the DFT code, with the same PAW files. A threshold shift is the vacuum step of a blank, which is the same stack with a layer of HfO₂, less this stack's. The blank's layer has as many cations as this one. What HSE06 adds to the blank is taken from a blank with eight. No cell was tested for whether bonds still join the silica to the hafnia.", "check_against_measurements": "At this dose the method failed its check. With La, Al and Y, mean shifts from the blank were 0.37 V off, where predicting no shift gives 0.29, though the three came out in the measured order. From the stack with no layer, which wasn't the check's zero, they were 0.20 V off. The measured values were interpolated or scaled from other doses, and the other elements and quantities are unchecked at this one. No measured shift was compared for Ac.", "limits": "There is no silicon channel, gate metal or fixed charge, and the layer was put at the interface by hand. The potentials have no explicit long-range electrostatics. PET-MAD's energies favour large dipoles more than r²SCAN's do, so it probably exaggerates differences between layers. The slab's free faces can set its gap. The melt's height is fixed by an assumed volume for each oxide, which the added thickness mostly repeats.", "note": "This is one small glass. Its step scatters from glass to glass by 0.6 to 1.2 V, depending on the layer, so only the mean of many is a prediction. A state's shares are as the DFT code divides it among the atoms, and another division would give other shares.", "zero_of_the_shifts": "The blank only adds HfO₂ to HfO₂, which should shift nothing, yet its vacuum step lies 0.41 ± 0.05 V from that of the stack with no layer, for an unknown cause. So the zero of these shifts is unsure by about that much, and those from the blank were mostly more negative than the measured ones.", "threshold_shift_of_all_cells_V": {"mean": -0.761, "standard_error": 0.081, "cells": 127, "mean_from_the_stack_with_no_layer": -0.349}, "r2SCAN": {"vacuum_step_hafnia_less_silica_eV": -0.068, "slab_gap_eV": 3.342, "highest_filled_state_shares": {"O": 0.93, "Si": 0.0, "Hf": 0.02, "Ac": 0.05}, "lowest_empty_state_shares": {"O": 0.7, "Si": 0.17, "Hf": 0.0, "Ac": 0.13}, "threshold_shift_V": -1.915, "largest_force_left_eV_per_angstrom": 0.625, "dopants": {"Ac": {"effective_coordination_number": 5.7, "oxygen_bond_angstrom": 2.524, "share_of_its_oxygens_on_Si": 0.43, "share_of_its_oxygens_on_Hf": 0.55}}, "Si_O_Si_bridges": 40, "oxygens_on_one_Si": 16, "O_O_bonds": 0}, "structure_from_the_learned_potentials": {"cell_angstrom": [10.5, 10.5, 32.0], "elements": "O O O O Si O Si O O O O O Si O O Si Si Si O Si Si O O O Si O Si O O Si O O O Si O O O O O Si Si O O Si O O O O O Si Si O O O O O O Si Si O Si O O O Si Si O O Si O O Si O O Hf Hf O O O O O O O O O Hf Hf O Hf O Hf Hf Hf Hf O O Hf O Hf O O O O O O O O Hf Hf O Hf Hf Hf O O O Hf O O O O O O Hf O Hf O O O O O O Hf Hf O O O Hf O O O O Hf Hf Ac O O O O O O Ac O Ac O Ac O Ac Ac O O O O Ac O Ac Ac Ac Ac O O O O Ac", "tags": "101100001101111010111001000011101101111100010001011101000000111001010010112112121122211212111222212212111212222211222221211211111212212111122212111111111111111111111111111111", "positions_angstrom": [[4.295, 8.845, 9.804], [8.443, 6.073, 7.984], [6.316, 4.128, 15.332], [2.452, 1.29, 16.26], [9.724, 2.888, 8.465], [2.887, 0.908, 8.169], [4.263, 3.494, 7.137], [10.034, 6.24, 5.974], [0.712, 9.263, 10.308], [4.508, 1.031, 10.189], [4.219, 4.968, 6.47], [6.696, 8.696, 13.885], [3.315, 1.848, 9.436], [5.506, 6.509, 10.373], [1.214, 7.206, 15.492], [7.697, 0.242, 5.995], [1.095, 2.187, 11.797], [8.454, 5.959, 6.35], [7.436, 1.317, 16.887], [2.277, 4.443, 13.65], [5.838, 10.079, 13.63], [3.634, 6.554, 8.332], [2.22, 6.694, 6.168], [10.13, 2.967, 11.708], [1.938, 1.7, 7.083], [7.77, 4.581, 5.76], [6.352, 8.117, 6.254], [4.83, 7.526, 6.11], [0.491, 5.472, 17.289], [8.247, 2.503, 17.662], [7.275, 3.628, 18.36], [3.028, 2.708, 6.381], [8.89, 8.86, 9.224], [8.909, 5.485, 9.434], [8.655, 2.882, 7.278], [9.001, 2.045, 9.682], [1.432, 4.541, 15.082], [5.355, 9.942, 12.063], [2.123, 2.225, 10.496], [8.63, 3.015, 10.958], [7.491, 9.409, 8.638], [9.236, 10.458, 5.551], [0.541, 7.594, 8.069], [0.493, 9.519, 11.906], [6.641, 9.567, 5.522], [3.904, 3.24, 8.73], [10.012, 4.357, 9.1], [6.682, 9.861, 9.968], [6.643, 8.289, 7.837], [4.155, 7.187, 9.778], [0.436, 5.837, 15.678], [9.288, 6.568, 10.511], [7.672, 0.173, 7.629], [3.751, 7.382, 13.47], [0.144, 10.117, 7.836], [0.609, 8.67, 5.667], [5.844, 3.1, 6.966], [0.024, 8.908, 8.917], [0.727, 7.261, 6.468], [7.322, 1.73, 5.443], [2.566, 7.114, 12.421], [1.748, 5.742, 12.799], [6.896, 5.797, 12.999], [1.306, 0.767, 5.911], [0.179, 10.134, 6.206], [5.136, 10.052, 10.478], [0.671, 2.4, 7.884], [7.52, 2.792, 12.085], [3.73, 6.478, 6.735], [7.495, 7.1, 5.708], [9.49, 5.785, 14.998], [7.357, 3.101, 6.349], [4.997, 5.443, 22.874], [2.8, 3.567, 21.365], [7.41, 7.181, 26.129], [1.085, 3.849, 22.406], [3.864, 7.983, 16.642], [8.558, 1.932, 26.557], [10.214, 7.385, 20.76], [8.884, 3.683, 24.744], [2.385, 7.154, 20.842], [10.422, 10.475, 20.841], [3.307, 5.428, 26.555], [0.91, 3.679, 24.551], [0.871, 8.931, 26.51], [1.114, 0.028, 22.486], [9.405, 1.836, 20.825], [8.559, 8.93, 26.557], [6.382, 3.849, 22.428], [6.158, 3.684, 24.545], [3.609, 8.92, 21.306], [5.39, 4.63, 18.534], [0.994, 7.137, 22.397], [7.41, 3.681, 26.131], [3.313, 8.935, 26.554], [6.117, 8.933, 26.498], [4.749, 8.934, 25.024], [4.63, 0.373, 17.8], [10.001, 8.932, 25.035], [3.312, 1.932, 26.553], [0.048, 3.622, 20.646], [3.629, 3.681, 24.736], [3.567, 5.441, 19.163], [4.528, 10.323, 14.513], [7.552, 7.701, 20.478], [3.634, 7.182, 24.744], [2.814, 0.412, 21.596], [4.749, 1.933, 25.024], [7.413, 0.18, 26.13], [0.868, 1.933, 26.512], [10.001, 1.932, 25.036], [2.163, 3.68, 26.134], [6.321, 0.044, 22.411], [9.258, 1.919, 18.821], [8.882, 7.185, 24.739], [6.113, 5.432, 26.501], [2.163, 7.181, 26.135], [6.16, 7.18, 24.543], [0.912, 7.184, 24.55], [10.233, 5.405, 22.767], [3.633, 0.184, 24.737], [0.081, 1.919, 22.728], [2.015, 1.588, 19.058], [2.168, 0.181, 26.136], [10.2, 8.903, 22.913], [6.359, 7.247, 22.356], [2.236, 5.54, 22.736], [5.288, 10.196, 20.733], [7.966, 3.094, 21.468], [0.865, 5.436, 26.502], [5.435, 4.197, 20.597], [8.555, 5.434, 26.554], [4.746, 5.431, 25.026], [3.647, 5.504, 21.227], [6.117, 1.934, 26.498], [1.279, 9.358, 17.222], [7.487, 5.587, 22.307], [2.626, 0.115, 17.949], [4.924, 7.261, 20.92], [8.886, 0.181, 24.745], [0.911, 0.18, 24.555], [6.16, 0.181, 24.544], [8.945, 8.98, 21.288], [9.997, 5.435, 25.03], [1.186, 3.093, 17.438], [7.933, 0.367, 21.192], [7.114, 8.61, 16.615], [2.972, 6.887, 10.863], [6.857, 0.749, 14.12], [4.987, 8.945, 22.923], [1.811, 3.014, 12.983], [5.715, 8.658, 18.491], [3.883, 4.411, 13.71], [5.573, 6.621, 15.228], [3.22, 9.141, 19.305], [4.142, 1.901, 20.238], [1.63, 8.504, 12.563], [8.336, 3.846, 14.388], [2.497, 9.153, 15.026], [9.57, 9.201, 12.558], [5.463, 1.949, 22.658], [7.546, 8.876, 22.764], [4.252, 3.281, 17.725], [5.562, 4.465, 11.762], [7.903, 4.4, 10.272], [7.714, 7.75, 11.776], [8.391, 9.912, 15.495], [2.043, 7.219, 18.244], [5.049, 1.927, 15.922], [5.894, 6.265, 17.638], [9.314, 3.085, 16.547], [2.192, 8.79, 22.753], [0.915, 0.601, 12.204], [8.848, 5.39, 20.398]]}, "structure_after_r2SCAN": {"cell_angstrom": [10.5, 10.5, 32.0], "elements": "O O O O Si O Si O O O O O Si O O Si Si Si O Si Si O O O Si O Si O O Si O O O Si O O O O O Si Si O O Si O O O O O Si Si O O O O O O Si Si O Si O O O Si Si O O Si O O Si O O Hf Hf O O O O O O O O O Hf Hf O Hf O Hf Hf Hf Hf O O Hf O Hf O O O O O O O O Hf Hf O Hf Hf Hf O O O Hf O O O O O O Hf O Hf O O O O O O Hf Hf O O O Hf O O O O Hf Hf Ac O O O O O O Ac O Ac O Ac O Ac Ac O O O O Ac O Ac Ac Ac Ac O O O O Ac", "tags": "101100001101111010111001000011101101111100010001011101000000111001010010112112121122211212111222212212111212222211222221211211111212212111122212111111111111111111111111111111", "positions_angstrom": [[4.252, 8.857, 9.813], [8.443, 6.073, 7.984], [6.326, 4.193, 15.906], [2.6, 1.071, 16.221], [9.724, 2.888, 8.465], [2.887, 0.908, 8.169], [4.263, 3.494, 7.137], [10.034, 6.24, 5.974], [0.75, 9.222, 10.287], [4.521, 1.031, 10.163], [4.219, 4.968, 6.47], [6.872, 8.757, 13.78], [3.316, 1.84, 9.439], [5.577, 6.578, 10.31], [1.356, 6.997, 15.538], [7.697, 0.242, 5.995], [1.105, 2.093, 11.808], [8.454, 5.959, 6.35], [7.549, 1.112, 17.017], [2.396, 4.272, 13.647], [5.941, 10.083, 13.6], [3.634, 6.554, 8.332], [2.22, 6.694, 6.168], [10.14, 2.856, 11.688], [1.938, 1.7, 7.083], [7.77, 4.581, 5.76], [6.352, 8.117, 6.254], [4.83, 7.526, 6.11], [0.548, 5.254, 17.322], [8.543, 2.276, 17.543], [7.808, 3.564, 18.232], [3.028, 2.708, 6.381], [8.893, 8.868, 9.208], [8.928, 5.486, 9.442], [8.655, 2.882, 7.278], [8.982, 2.039, 9.653], [1.684, 4.391, 15.132], [5.386, 9.97, 12.05], [2.12, 2.195, 10.487], [8.637, 2.984, 10.961], [7.491, 9.409, 8.638], [9.236, 10.458, 5.551], [0.541, 7.594, 8.069], [0.559, 9.414, 11.901], [6.641, 9.567, 5.522], [3.904, 3.24, 8.73], [10.012, 4.357, 9.1], [6.663, 9.861, 9.939], [6.643, 8.289, 7.837], [4.179, 7.192, 9.776], [0.591, 5.617, 15.703], [9.348, 6.594, 10.465], [7.672, 0.173, 7.629], [3.856, 7.266, 13.394], [0.144, 10.117, 7.836], [0.609, 8.67, 5.667], [5.844, 3.1, 6.966], [0.024, 8.908, 8.917], [0.727, 7.261, 6.468], [7.322, 1.73, 5.443], [2.638, 6.976, 12.409], [1.876, 5.571, 12.781], [6.946, 5.685, 13.038], [1.306, 0.767, 5.911], [0.179, 10.134, 6.206], [5.127, 10.049, 10.482], [0.671, 2.4, 7.884], [7.491, 2.753, 12.039], [3.73, 6.478, 6.735], [7.495, 7.1, 5.708], [9.695, 5.476, 14.936], [7.357, 3.101, 6.349], [5.501, 5.312, 22.648], [3.265, 3.465, 21.123], [7.951, 7.056, 25.904], [1.564, 3.746, 22.159], [4.08, 7.849, 16.543], [9.099, 1.806, 26.332], [10.706, 7.249, 20.517], [9.425, 3.557, 24.519], [2.87, 7.001, 20.673], [10.912, 10.337, 20.629], [3.849, 5.302, 26.33], [1.452, 3.553, 24.327], [1.412, 8.805, 26.285], [1.602, -0.102, 22.257], [9.911, 1.725, 20.629], [9.1, 8.804, 26.333], [6.868, 3.738, 22.142], [6.7, 3.558, 24.32], [4.076, 8.784, 21.153], [5.858, 4.497, 18.138], [1.47, 6.983, 22.174], [7.952, 3.556, 25.906], [3.855, 8.809, 26.329], [6.659, 8.807, 26.274], [5.291, 8.808, 24.799], [4.824, 0.263, 17.726], [10.543, 8.806, 24.81], [3.854, 1.806, 26.328], [0.516, 3.534, 20.388], [4.171, 3.556, 24.512], [4.074, 5.4, 18.907], [4.639, 10.163, 14.506], [8.025, 7.622, 20.261], [4.175, 7.056, 24.519], [3.323, 0.277, 21.466], [5.29, 1.808, 24.799], [7.954, 0.055, 25.906], [1.41, 1.807, 26.287], [10.542, 1.807, 24.811], [2.704, 3.554, 25.909], [6.824, -0.064, 22.185], [9.69, 1.772, 18.622], [9.424, 7.059, 24.514], [6.654, 5.307, 26.276], [2.704, 7.056, 25.91], [6.701, 7.054, 24.318], [1.453, 7.059, 24.326], [10.738, 5.286, 22.6], [4.174, 0.059, 24.512], [0.581, 1.804, 22.514], [2.283, 1.413, 19.034], [2.709, 0.056, 25.911], [10.689, 8.767, 22.701], [6.876, 7.124, 22.114], [2.74, 5.403, 22.509], [5.774, 10.071, 20.544], [8.459, 2.965, 21.226], [1.407, 5.31, 26.278], [5.945, 4.098, 20.295], [9.097, 5.309, 26.329], [5.288, 5.306, 24.801], [4.164, 5.371, 20.952], [6.658, 1.809, 26.273], [1.476, 9.179, 17.224], [7.977, 5.466, 22.004], [2.84, -0.076, 17.939], [5.406, 7.165, 20.74], [9.427, 0.056, 24.52], [1.453, 0.055, 24.33], [6.702, 0.055, 24.32], [9.446, 8.856, 21.07], [10.538, 5.309, 24.805], [1.351, 2.872, 17.42], [8.446, 0.258, 21.001], [7.432, 8.545, 16.403], [3.02, 6.768, 10.834], [6.903, 0.815, 14.07], [5.499, 8.835, 22.729], [1.793, 2.876, 13.02], [6.104, 8.631, 18.406], [3.992, 4.11, 13.59], [5.848, 6.768, 15.288], [3.568, 8.982, 19.212], [4.594, 1.792, 19.997], [1.656, 8.344, 12.526], [8.176, 3.788, 14.462], [2.585, 8.995, 15.002], [9.625, 9.152, 12.541], [5.974, 1.832, 22.461], [8.054, 8.757, 22.556], [4.51, 3.076, 17.76], [5.549, 4.468, 11.689], [7.934, 4.407, 10.278], [7.705, 7.696, 11.762], [8.608, 10.034, 15.361], [2.301, 7.038, 18.185], [5.055, 1.79, 15.882], [6.409, 6.311, 17.659], [9.495, 2.615, 16.233], [2.654, 8.648, 22.568], [0.993, 0.497, 12.184], [9.242, 5.285, 19.972]]}, "run_times": ["melt and quench of 2 cells with the learned potential PET-MAD, 64 runs (174 atoms): 2,699 to 5,147 s each on 4 vCPUs (AMD EPYC, Intel Xeon).", "r²SCAN relaxation, 128 runs (174 atoms): 419 to 4,135 s each on 16 vCPUs (AMD EPYC, Intel Xeon).", "a step, with no result as it stopped with an error, 8 runs: 7 to 9 s each on 16 vCPUs (AMD EPYC, Intel Xeon)."]}